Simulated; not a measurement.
{"formula": "NaCuTiS3", "space_group": "Pnma", "property": "effective masses", "method": {"name": "r²SCAN without spin–orbit coupling or phonons, as the bare bands' conductivity masses, averaged over each edge's carriers at 300 K", "program": "The DFT code and BoltzTraP2 26.3.1"}, "notes": ["A carrier's mass is the harmonic mean over directions.", "The distance to the next band is the least at one k-point, among the states within 0.1 eV of the edge.", "Values are capped at 50 mₑ. A heavier mass is only rough, and the interpolation's noise can make it far too light.", "Coordinates of k are in the reciprocal axes of the conventional cell.", "The remaining notes are on the crystal's structure and ground state.", "r²SCAN puts Cu's and Ag's filled d levels too high, so such a compound's gap is typically 0.6 to 1.1 eV too narrow, and can close."], "caution": "Some of these results are doubtful; see the notes after them.", "structure": {"cell": {"a": 12.886, "b": 3.572, "c": 9.587}, "sites": [["Na", "4c", 0.234, 0.25, 0.0421], ["Cu", "4c", 0.4885, 0.25, 0.5947], ["Ti", "4c", 0.0116, 0.25, 0.3258], ["S", "4c", 0.0948, 0.25, 0.5653], ["S", "4c", 0.3665, 0.25, 0.761], ["S", "4c", 0.401, 0.25, 0.3728]], "relaxed_in": "r²SCAN", "starting_structure": "a calculated one from the Materials Project"}, "values": {"electron_mass_mₑ": 1.5, "electron_masses_by_direction_mₑ": {"along b": 0.57, "along a": 6.0, "along c": 14}, "electron_density_of_states_mass_mₑ": 4.0, "effective_density_of_conduction_states_at_300_K_per_cm3": 2e+20, "conduction_bottom_at": "zone-boundary point k = (0, 0, 0.5)", "distance_to_the_next_conduction_band_eV": 0.0, "hole_mass_mₑ": 1.0, "hole_masses_by_direction_mₑ": {"along b": 0.45, "along c": 1.5, "along a": "over 50"}, "hole_density_of_states_mass_mₑ": 2.2, "effective_density_of_valence_states_at_300_K_per_cm3": 8.1e+19, "valence_top_at": "Γ", "distance_to_the_next_valence_band_eV": 0.0}, "ground_state": {"method": "r²SCAN", "program": "dft", "energy_above_hull_meV_per_atom": 0, "magnetic_order": "none"}, "notes_on_the_results": {"notes": ["The conduction band comes within 0.02 eV of its bottom at Γ too.", "Two bands meet at the conduction bottom.", "Holes, whose edge lies at Γ: 0.45 mₑ along b, 1.53 along c and 54 along a, with a harmonic mean of 1.03. Their density-of-states mass, with all bands and valleys, is 2.19 mₑ. At the edge's own wavevector, the next band lies 0.03 eV lower. Among the states within 0.1 eV of the edge, that vertical distance falls to zero.", "The gap of these bands, 0.29 eV, is well under HSE06's with spin–orbit coupling, 0.95, so their edges may be other states than the real ones, or have other shapes."], "on_the_method": {"known_error": "These bands' gap is far from HSE06's, which our tests don't cover, and a light band's mass can then be off by a factor of two or more."}}, "run_times": {"this_property": ["r²SCAN single point with band energies, 5 runs (24 atoms, 60 k-points): from 13 s (bands at 36 k-points) to 37 s (bands at 320 k-points) on 16 vCPUs (AMD EPYC), summing to 2.1 min.", "r²SCAN single point with band energies (24 atoms, 60 k-points, bands at 1 k-point): 21 s on 4 vCPUs (AMD EPYC).", "BoltzTraP2, band interpolation and Boltzmann transport (24 atoms, 8 bands, 286 irreducible k-points): 4 s on 4 vCPUs (AMD EPYC).", "Together these used 36 vCPU-minutes."]}}